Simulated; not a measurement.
{"material": "amorphous SiO₂/largely crystalline HfO₂ with an oxide layer of 50% Sn and 50% Sr", "family": "dipole layers between amorphous silica and largely crystalline hafnia", "design": {"dopant": "Sr", "codopant": "Sn", "share": 50}, "added_cations_1e14_per_cm2": {"Sn": 3.63, "Sr": 3.63}, "method": "Learned potentials made this structure. NEP89 quenched the two films, and PET-MAD relaxed them, and then, with every mass set to 25 u, melted the middle of the stack at 5000 K, held it at 3200 K for 4.5 ps, cooled it to 1400 K in 9 ps and then to 100 K, and relaxed it. r²SCAN at 500 eV (PAW, Γ point, dipole correction) then relaxed it for up to 12 steps, towards 0.12 eV/Å. Atoms tagged 0 stayed where the potentials put them, and those tagged 2 moved as one body. The undoped stacks' and crystalline oxides' values were calculated beforehand in the DFT code, with the same PAW files. A threshold shift is the vacuum step of a blank, which is the same stack with a layer of HfO₂, less this stack's.", "check_against_measurements": "This method missed its check: for six elements, differences between mean shifts were 0.32 V off, where 0.25 was allowed and predicting no change gives 0.44. That supports a large change's direction, and not its size. The other quantities are unchecked. No measured shift was compared for Sn. Measured with Sr alone, in other stacks: the most negative of five caps of unknown dose (Kirsch et al., Applied Physics Letters, 2008), whose shifts were 0.25 to 0.6 V in size (Sivasubramani et al., VLSI Symposium 2007).", "limits": "There is no silicon channel, gate metal or fixed charge, and the layer was put at the interface by hand. The potentials have no explicit long-range electrostatics. PET-MAD's energies favour large dipoles more than r²SCAN's do, so it probably exaggerates differences between layers. The slab's free faces can set its gap. The melt's height is fixed by an assumed volume for each oxide, which the added thickness mostly repeats.", "note": "This is one small glass. Its step scatters from glass to glass by 0.6 to 1.2 V, depending on the layer, so only the mean of many is a prediction. A state's shares are as the DFT code divides it among the atoms, and another division would give other shares.", "zero_of_the_shifts": "The blank only adds HfO₂ to HfO₂, which should shift nothing, yet its vacuum step lies 0.26 ± 0.05 V from that of the stack with no layer, for an unknown cause. So the zero of these shifts is unsure by about that much, and those from the blank were mostly more negative than the measured ones.", "threshold_shift_of_all_cells_V": {"mean": -0.624, "standard_error": 0.077, "cells": 123, "mean_from_the_stack_with_no_layer": -0.378}, "r2SCAN": {"vacuum_step_hafnia_less_silica_eV": -1.523, "slab_gap_eV": 2.372, "highest_filled_state_shares": {"Si": 0.04, "O": 0.94, "Hf": 0.0, "Sn": 0.0, "Sr": 0.01}, "lowest_empty_state_shares": {"Si": 0.01, "O": 0.6, "Hf": 0.05, "Sn": 0.32, "Sr": 0.02}, "threshold_shift_V": 0.118, "largest_force_left_eV_per_angstrom": 0.073, "dopants": {"Sn": {"effective_coordination_number": 4.43, "oxygen_bond_angstrom": 2.001, "share_of_its_oxygens_on_Si": 0.38, "share_of_its_oxygens_on_Hf": 0.5}, "Sr": {"effective_coordination_number": 5.83, "oxygen_bond_angstrom": 2.541, "share_of_its_oxygens_on_Si": 0.39, "share_of_its_oxygens_on_Hf": 0.57}}, "Si_O_Si_bridges": 43, "oxygens_on_one_Si": 10, "O_O_bonds": 0}, "structure_from_the_learned_potentials": {"cell_angstrom": [10.5, 10.5, 29.0], "elements": "Si O Si O O Si Si O Si O O O O Si O Si O O O O Si O Si O O Si Si Si O O O O Si O O Si O O O Si O O O Si O Si O O O O O O O Si Si O O O O O O O Si Si Si O Si O O Si O O O Hf O O O Hf Hf O Hf O O O O O O O O O O Hf O O O Hf O O O Hf O O O O O Hf O O O Hf O Hf O Hf Hf O Hf O O O O O Hf Hf O Hf Hf O O O Hf O Hf Hf O O Hf O O O Hf O Hf Hf Sn O O O Sr Sr Sn O Sn Sr O O O Sr O O O Sn O O", "tags": "00001100011011111111101000011110101011010100110101001100111000000000110012211121221212212221111111212211222122122122121112221111221221122122211111111111111111111111", "positions_angstrom": [[4.75, 7.036, 8.525], [2.42, 5.132, 5.779], [0.911, 1.338, 6.044], [9.968, 1.146, 5.275], [6.986, 9.763, 10.918], [7.172, 5.492, 9.164], [4.015, 5.354, 6.157], [6.361, 6.863, 8.735], [9.177, 10.267, 5.708], [10.393, 8.04, 9.887], [4.264, 9.336, 10.839], [8.077, 5.046, 7.878], [9.352, 2.208, 14.069], [3.282, 10.148, 9.779], [5.902, 4.564, 9.668], [10.304, 7.694, 11.54], [0.441, 1.64, 12.037], [0.112, 6.06, 11.608], [4.39, 0.574, 8.97], [2.274, 8.978, 9.135], [1.674, 4.721, 9.239], [4.184, 5.686, 7.766], [4.501, 4.974, 10.41], [8.884, 2.545, 7.99], [4.571, 6.675, 5.369], [6.017, 2.934, 6.132], [1.333, 4.062, 6.373], [5.599, 9.584, 11.801], [1.08, 8.308, 12.389], [8.309, 5.511, 10.327], [4.709, 4.773, 11.981], [9.097, 10.41, 7.348], [9.509, 2.24, 12.461], [2.568, 8.235, 5.388], [2.406, 0.179, 13.053], [8.727, 3.839, 7.017], [8.868, 7.976, 12.051], [6.897, 1.447, 9.68], [7.56, 3.459, 5.927], [9.707, 4.914, 10.928], [10.188, 4.301, 6.379], [5.367, 0.451, 12.655], [1.618, 2.688, 5.538], [0.97, 7.788, 8.741], [1.579, 6.306, 8.879], [7.918, 0.557, 10.568], [4.386, 8.223, 7.465], [8.303, 1.304, 11.934], [6.209, 0.022, 7.384], [9.341, 0.594, 9.723], [0.701, 8.116, 7.206], [10.209, 9.089, 5.188], [0.247, 4.241, 9.857], [2.049, 1.352, 12.015], [6.171, 10.5, 5.754], [0.667, 1.459, 7.644], [9.317, 3.765, 11.987], [2.379, 0.773, 10.532], [4.246, 6.634, 10.063], [5.818, 1.536, 5.292], [7.659, 10.104, 5.178], [1.819, 3.884, 7.894], [4.148, 8.184, 5.842], [5.887, 1.155, 8.494], [1.2, 8.951, 5.902], [4.926, 4.071, 5.739], [9.696, 1.158, 8.234], [5.078, 9.391, 5.253], [8.79, 7.617, 16.31], [5.706, 0.798, 14.222], [1.77, 10.483, 5.914], [5.759, 2.565, 7.703], [6.604, 7.823, 19.975], [4.284, 2.53, 23.398], [0.284, 9.533, 21.809], [1.51, 0.752, 20.186], [1.153, 7.751, 20.143], [5.404, 2.581, 19.709], [6.95, 7.78, 22.295], [8.922, 9.233, 18.728], [4.287, 6.028, 23.397], [3.141, 0.78, 23.82], [6.682, 0.702, 20.201], [5.583, 7.778, 23.767], [6.255, 7.873, 16.145], [0.286, 6.032, 21.809], [5.534, 9.532, 21.811], [1.227, 2.558, 17.853], [0.331, 4.28, 23.764], [8.06, 2.53, 22.006], [8.062, 6.03, 22.004], [10.033, 6.206, 16.711], [3.973, 5.611, 14.21], [2.946, 3.48, 15.425], [9.758, 9.3, 14.274], [5.317, 5.98, 19.713], [4.017, 7.646, 19.793], [3.602, 6.768, 17.02], [8.39, 4.28, 23.817], [0.186, 5.786, 19.779], [5.532, 2.531, 21.811], [3.142, 7.781, 23.819], [0.91, 5.641, 15.362], [1.303, 9.373, 18.085], [0.281, 2.529, 21.806], [9.536, 2.529, 23.394], [3.14, 4.28, 23.822], [3.926, 9.235, 17.8], [5.582, 4.279, 23.767], [9.539, 9.529, 23.398], [4.326, 0.974, 19.245], [9.535, 6.029, 23.394], [0.334, 0.781, 23.766], [7.5, 7.846, 17.896], [1.699, 4.28, 22.293], [2.812, 9.531, 22.007], [5.21, 9.615, 19.578], [5.535, 6.029, 21.81], [0.821, 0.562, 15.358], [9.054, 6.393, 18.659], [4.376, 4.249, 19.327], [8.393, 0.782, 23.822], [4.286, 9.53, 23.396], [6.949, 0.78, 22.296], [1.153, 6.235, 18.026], [0.164, 9.737, 19.663], [2.501, 7.82, 18.463], [6.516, 9.707, 18.056], [2.81, 2.531, 22.008], [2.813, 6.029, 22.007], [7.909, 4.401, 18.408], [5.582, 0.782, 23.768], [1.699, 0.779, 22.292], [7.958, 0.638, 18.494], [6.784, 4.4, 20.221], [8.061, 9.53, 22.013], [1.701, 7.78, 22.293], [7.181, 0.173, 14.558], [8.392, 7.777, 23.821], [0.333, 7.781, 23.765], [6.948, 4.28, 22.293], [1.496, 4.316, 20.211], [1.299, 9.496, 14.115], [0.548, 2.523, 19.622], [9.148, 0.471, 15.061], [5.49, 2.421, 14.3], [3.022, 4.372, 10.066], [9.566, 1.052, 19.603], [0.422, 3.061, 15.689], [7.676, 8.015, 14.001], [4.505, 8.648, 15.939], [8.821, 1.196, 16.823], [2.832, 5.449, 15.793], [3.459, 7.273, 12.41], [9.027, 4.532, 16.696], [6.548, 5.93, 18.091], [2.798, 8.364, 14.916], [2.758, 0.885, 17.154], [4.658, 0.077, 15.294], [5.589, 8.34, 12.807], [9.552, 4.022, 19.51], [4.093, 3.644, 13.601], [6.928, 2.588, 18.322], [2.779, 2.714, 12.473]]}, "structure_after_r2SCAN": {"cell_angstrom": [10.5, 10.5, 29.0], "elements": "Si O Si O O Si Si O Si O O O O Si O Si O O O O Si O Si O O Si Si Si O O O O Si O O Si O O O Si O O O Si O Si O O O O O O O Si Si O O O O O O O Si Si Si O Si O O Si O O O Hf O O O Hf Hf O Hf O O O O O O O O O O Hf O O O Hf O O O Hf O O O O O Hf O O O Hf O Hf O Hf Hf O Hf O O O O O Hf Hf O Hf Hf O O O Hf O Hf Hf O O Hf O O O Hf O Hf Hf Sn O O O Sr Sr Sn O Sn Sr O O O Sr O O O Sn O O", "tags": "00001100011011111111101000011110101011010100110101001100111000000000110012211121221212212221111111212211222122122122121112221111221221122122211111111111111111111111", "positions_angstrom": [[4.75, 7.036, 8.525], [2.42, 5.132, 5.779], [0.911, 1.338, 6.044], [9.968, 1.146, 5.275], [6.916, 9.872, 11.039], [7.192, 5.519, 9.168], [4.015, 5.354, 6.157], [6.361, 6.863, 8.735], [9.177, 10.267, 5.708], [10.402, 8.041, 9.892], [4.197, 9.48, 10.915], [8.077, 5.046, 7.878], [9.304, 2.384, 14.048], [3.24, 10.241, 9.794], [5.933, 4.611, 9.75], [10.263, 7.798, 11.56], [0.395, 1.796, 11.98], [0.092, 6.168, 11.686], [4.382, 0.602, 8.964], [2.254, 9.043, 9.163], [1.719, 4.748, 9.233], [4.184, 5.686, 7.766], [4.518, 5.049, 10.455], [8.884, 2.545, 7.99], [4.571, 6.675, 5.369], [6.017, 2.934, 6.132], [1.333, 4.062, 6.373], [5.504, 9.784, 11.892], [1.005, 8.467, 12.414], [8.361, 5.622, 10.289], [4.669, 4.916, 12.038], [9.097, 10.41, 7.348], [9.47, 2.374, 12.445], [2.568, 8.235, 5.388], [2.328, 0.364, 13.053], [8.727, 3.839, 7.017], [8.813, 8.098, 12.027], [6.893, 1.464, 9.674], [7.56, 3.459, 5.927], [9.73, 5.029, 10.938], [10.188, 4.301, 6.379], [5.286, 0.695, 12.675], [1.618, 2.688, 5.538], [0.97, 7.788, 8.741], [1.634, 6.335, 8.87], [7.903, 0.602, 10.597], [4.386, 8.223, 7.465], [8.284, 1.414, 11.926], [6.209, 0.022, 7.384], [9.314, 0.594, 9.728], [0.701, 8.116, 7.206], [10.209, 9.089, 5.188], [0.298, 4.337, 9.908], [2.007, 1.527, 11.99], [6.171, 10.5, 5.754], [0.667, 1.459, 7.644], [9.264, 3.894, 11.975], [2.369, 0.92, 10.521], [4.252, 6.695, 10.07], [5.818, 1.536, 5.292], [7.659, 10.104, 5.178], [1.819, 3.884, 7.894], [4.148, 8.184, 5.842], [5.887, 1.155, 8.494], [1.2, 8.951, 5.902], [4.926, 4.071, 5.739], [9.696, 1.158, 8.234], [5.078, 9.391, 5.253], [8.686, 7.987, 16.351], [5.62, 1.062, 14.244], [1.77, 10.483, 5.914], [5.759, 2.565, 7.703], [6.434, 8.201, 19.999], [4.08, 2.918, 23.431], [0.08, 9.922, 21.843], [1.339, 1.141, 20.229], [0.994, 8.134, 20.173], [5.247, 2.942, 19.732], [6.746, 8.168, 22.328], [8.772, 9.6, 18.778], [4.083, 6.417, 23.43], [2.937, 1.169, 23.853], [6.515, 1.082, 20.227], [5.379, 8.167, 23.801], [6.133, 8.192, 16.174], [0.082, 6.42, 21.843], [5.331, 9.921, 21.844], [1.061, 2.901, 17.868], [0.127, 4.668, 23.798], [7.856, 2.918, 22.04], [7.859, 6.419, 22.038], [9.885, 6.54, 16.744], [3.794, 5.839, 14.203], [2.808, 3.751, 15.462], [9.653, 9.553, 14.232], [5.149, 6.344, 19.735], [3.846, 8.009, 19.823], [3.454, 7.037, 17.073], [8.187, 4.669, 23.851], [0.01, 6.169, 19.815], [5.328, 2.92, 21.844], [2.939, 8.169, 23.852], [0.779, 5.939, 15.418], [1.174, 9.746, 18.127], [0.077, 2.917, 21.84], [9.332, 2.917, 23.427], [2.936, 4.669, 23.856], [3.791, 9.56, 17.791], [5.378, 4.668, 23.8], [9.335, 9.918, 23.431], [4.174, 1.34, 19.248], [9.331, 6.417, 23.428], [0.13, 1.17, 23.8], [7.36, 8.21, 17.922], [1.495, 4.669, 22.327], [2.609, 9.92, 22.041], [5.057, 9.98, 19.593], [5.331, 6.418, 21.843], [0.718, 0.784, 15.371], [8.883, 6.744, 18.677], [4.218, 4.61, 19.36], [8.189, 1.17, 23.855], [4.082, 9.919, 23.43], [6.745, 1.169, 22.329], [0.977, 6.612, 18.065], [0.017, 10.118, 19.688], [2.35, 8.17, 18.479], [6.369, 10.069, 18.079], [2.606, 2.92, 22.042], [2.609, 6.418, 22.041], [7.745, 4.767, 18.432], [5.379, 1.17, 23.802], [1.495, 1.168, 22.326], [7.804, 1.008, 18.505], [6.615, 4.776, 20.249], [7.857, 9.919, 22.047], [1.497, 8.169, 22.326], [7.088, 0.44, 14.595], [8.188, 8.166, 23.854], [0.129, 8.17, 23.799], [6.744, 4.669, 22.326], [1.311, 4.707, 20.242], [1.199, 9.712, 14.11], [0.389, 2.903, 19.644], [9.063, 0.689, 15.097], [5.403, 2.686, 14.326], [3.071, 4.409, 10.053], [9.411, 1.436, 19.599], [0.23, 3.364, 15.713], [7.606, 8.237, 13.996], [4.392, 8.963, 15.948], [8.696, 1.491, 16.82], [2.703, 5.736, 15.818], [3.372, 7.46, 12.376], [8.858, 4.878, 16.715], [6.39, 6.3, 18.125], [2.676, 8.608, 14.966], [2.624, 1.24, 17.127], [4.547, 0.37, 15.303], [5.448, 8.583, 12.954], [9.389, 4.393, 19.523], [3.962, 3.861, 13.649], [6.781, 2.949, 18.343], [2.7, 2.901, 12.483]]}, "run_times": ["melt and quench of 2 cells with the learned potential PET-MAD, 64 runs (164 atoms): 2,154 to 6,388 s each on 4 vCPUs (AMD EPYC, Intel Xeon).", "r²SCAN relaxation, 127 runs (164 atoms): 113 to 1,072 s each on 16 vCPUs (AMD EPYC, Intel Xeon).", "HSE06 single point, 3 runs (164 atoms): 432 to 1,224 s each on 16 vCPUs (AMD EPYC, Intel Xeon)."]}